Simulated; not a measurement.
{"formula": "Ta2Ni7", "space_group": "C2/m", "property": "plasma frequency and Fermi velocity", "method": {"name": "r²SCAN", "program": "The DFT code and BoltzTraP2 26.3.1", "known_error": "In our tests on 28 metals, its plasma frequencies missed the measured ones by 13% in the median and were mostly too high, most of all in the magnets Fe and FeSn, at 1.7 and 2.6 times the measured."}, "notes": ["BoltzTraP2 interpolated the bands from 4186 irreducible k-points. The sums over the Fermi surface are at 300 K, without spin–orbit coupling. The plasma frequency is Drude's, unscreened. All electrons are taken to have one mean free path λ, which isn't calculated. Correlations that make electrons heavier are left out."], "values": {"plasma_frequency_eV": 3.04, "rms_fermi_velocity_1e5_m_per_s": 2.64, "resistivity_times_mean_free_path_1e-16_ohm_m2": 15.6, "lowest_plasma_frequency_eV": 2.48, "highest_plasma_frequency_eV": 3.49, "resistivity_times_mean_free_path_along_best_axis_1e-16_ohm_m2": 12.2, "resistivity_times_mean_free_path_along_worst_axis_1e-16_ohm_m2": 22.5}, "structure": {"cell": {"a": 4.526, "b": 7.997, "c": 6.148, "beta": 107.28}, "sites": [["Ta", "4i", 0.3879, 0, 0.7351], ["Ni", "2a", 0, 0, 0], ["Ni", "4e", 0.25, 0.25, 0], ["Ni", "8j", 0.1424, 0.1596, 0.3489]], "relaxed_in": "r²SCAN", "starting_structure": "a calculated one, made by putting other elements into a structure from the Materials Project or the Crystallography Open Database and relaxing it with the learned potential PET-OMat"}, "ground_state": {"method": "r²SCAN", "program": "dft", "energy_above_hull_meV_per_atom": 17, "magnetic_order": "none"}, "notes_on_the_results": {"notes": ["The plasma frequency is 3.49 eV at 3° from the normal to the ab plane, 3.08 at 3° from a and 2.48 along b, with a root mean square of 3.04. On their own k-mesh, these sums have 0.60 states per eV and atom at the Fermi level.", "The resistivity times λ is 12.2 × 10⁻¹⁶ Ω m² at 12° from the normal to the ab plane, 15.1 at 12° from a and 22.5 along b, with a harmonic mean of 15.6."]}, "run_times": {"this_property": ["r²SCAN single point with band energies, 12 runs (9 atoms, 486 k-points): from 10 s (bands at 196 k-points) to 21 s (bands at 741 k-points) on 16 vCPUs, summing to 3.2 min.", "BoltzTraP2, band interpolation and Boltzmann transport, 3 runs (9 atoms): from 5 s (7 bands, 196 irreducible k-points) to 15 s (8 bands, 1,482 irreducible k-points) on 4 vCPUs (AMD EPYC), summing to 26 s.", "BoltzTraP2, band interpolation and Boltzmann transport (9 atoms, 8 bands, 4,186 irreducible k-points): 41 s on 32 vCPUs (Intel Xeon).", "Together these used 75 vCPU-minutes."]}}